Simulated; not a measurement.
{"title": "A matched pair for the selective deposition of Ru: Ru(acac)₃, with SiMe₃(NMe₂) as the inhibitor, on Ru(0001) and on SiO₂", "precursor": "Ru(acac)₃ [tris(acetylacetonato)ruthenium]", "inhibitor": "SiMe₃(NMe₂) [(dimethylamino)trimethylsilane]", "co-reactant": "H₂ [hydrogen]", "series": ["Selective deposition: each precursor, after SiMe₃(NMe₂) [(dimethylamino)trimethylsilane], on two surfaces. The first is bare Ru(0001), and the second is amorphous SiO₂ with 4.1 OH per nm²", "Selective deposition: Ru(acac)₃ [tris(acetylacetonato)ruthenium], after each inhibitor, on two surfaces. The first is bare Ru(0001), and the second is amorphous SiO₂ with 4.1 OH per nm²"], "method": "Plane-wave PAW DFT, on periodic slabs. Learned potentials quenched any glass and proposed the poses and paths, and r²SCAN+rVV10 refined the lowest, so it gives the structures, bond lengths and charges. The other functionals' energies are single points on those structures, with hybrids only where the slab has a gap. A lower pose or path may exist, and only a few sorts of first reaction were searched. On a layer those were up to three sorts at what is left of the surface, and one attack on the inhibitor.", "known_errors": "Such calculations failed our test of whether they predict a measured selectivity. A kinetic rule, which we fixed beforehand, turned their energies into a call of growth on one surface, on the other, or with no selectivity. It was right for 22 of 50 published cases (44%), where always saying “no selectivity” is right for 25. Of the 25 selective cases it got 6 and had 3 backwards, and it called 9 of the other 25 selective. Where all the functionals agreed it was right for 19 of 38. On 24 further cases it got 11, as does that same guess. This tests the slabs, the energies and that rule together, and says nothing of any one energy's accuracy. The simpler comparisons of rates that are given here weren't tested themselves, and neither they nor the methods' agreement should be read as a forecast of whether or where a film grows. Each surface is one small, ideal patch, which is taken to stay as it is. A rate is that of the most reactive site that was found, however scarce, so a face with few such sites can seem as reactive as one with many. Steps, grain boundaries, dirt, later reactions, the precursor's decomposition in the gas and the growth of nuclei are left out, so a ratio of first steps' rates isn't a film's selectivity. This method's transition states missed our check against measurements: r²SCAN+rVV10 put 18 of 19, mostly of small molecules on silicon and metals, lower against the gas than experiments do, and was off by 0.38 eV on average (76% of their mean size, or 3.7 decades in a rate at 250 °C), and rev-vdW-DF2 by 0.30 eV (59%). A second check judged r²SCAN+rVV10's mean errors by pass marks that we fixed beforehand. Its measurements are mostly of small molecules, and its desorptions mostly of weakly bound ones, near 200 K. The 55 free-energy barriers to desorption from metals were 22% off, mostly too high, which passes, but is no better than guessing one value for all (rev-vdW-DF2 was 30% off, mostly too low, and misses). Without Au and Ag r²SCAN+rVV10's error is 32%, which would miss. The 31 on bare oxides and graphite were 18% off, which passes (rev-vdW-DF2 was 29% off, and misses). The 20 prefactors of desorption were 1.5 decades off, mostly too high, which only just passes, but is no better than guessing one value for all. The 16 free-energy barriers to a first reaction on metals were 26% off, mostly too low, which misses (rev-vdW-DF2 was 26% off, mostly too low, and misses). The 14 free-energy barriers to a layer's decomposition on metals were 51% off, mostly too high, which misses, and is no better than guessing one value for all (rev-vdW-DF2 was 50% off, and misses). The worst was four times too high, in a perfect layer that left its fragments no free site, and 3 more layers gave no value. The 10 chances that a precursor reacts at a collision were 4.2 decades off, too high in 8, which misses, and is no better than guessing one value for all (rev-vdW-DF2 was 4.0 decades off, too high in 8, and misses). About half of those references are our estimates from the dose that saturates a face, whereas the calculation is for its best site. The 12 chances that H₂ or CH₄ reacts at a collision with a metal were 1.6 decades off, too high in 12, which passes (rev-vdW-DF2 was 1.0 decades off, too high in 10, and passes). The 43 full layers' densities were 27% off, which misses. On metals the outcome was right for 42 of 43 molecules that react on heating, and 18 of 27 that leave whole, which misses. Another 5 of its slowest cases hadn't ended. No rate was checked for a precursor of Mo, Ru or Hf, on a native oxide, or for any precursor on a layer. The SiO₂ slab isn't in its lowest form. The values here count from the slab as it was prepared, unless they say otherwise.", "definitions": "Energies are electronic ones, in eV, with no zero-point term. A binding energy, a top and a reaction energy count from the surface and the molecule apart, and are negative where they lie lower. A reaction's top is its highest saddle, or what stands in for one, and its products may lie higher still. Its barrier is that top above the whole molecule's bound state, as it's given. No barrier was searched between that state and the gas or a path's start, so the desorption barrier is taken as the binding's size. A reaction's values are those of the site where its path was followed, and its product may lie lower at another. A table of the fastest reaction's rates takes each method's own fastest at each temperature. But on a layer each reaction's way in from the gas was followed too, and gives the top where it's the harder step. A layer's loss counts from the intact layer, with any co-reactant apart. It's that of one of the better-held molecules, so a weaker one may go sooner, and the last ones later. A method that has no value for it is given r²SCAN+rVV10's in the fates. Those and the uptakes are a freshly dosed layer's, before any co-reactant. A star marks what is bound to the surface, and ·H a molecule or ligand that has taken up a hydrogen.", "rates": {"about": "Rates are by transition-state theory, from each named method's energies on r²SCAN+rVV10's structures, with a value for each temperature. The spread is the range of the methods' logarithms. rev-vdW-DF2 and optB88-vdW are close kin, so their agreement shows little. Gases are ideal, with their translation, rigid rotation, symmetry number and spin. Calculated vibrations are r²SCAN+rVV10's harmonic ones, of the whole molecule and of the surface's light atoms that it engages. A small imaginary one counts as real, and any under 50 cm⁻¹ is raised to that. Estimated vibrations come from a rule of ours, which turns a gas's rigid motions into soft vibrations and is fitted to calculated ones, so their prefactors are only typical ones. On 919 calculated states, most of them outside that fit, it misses the free energy's thermal part by 12% on average (about 13-fold in a rate at 280 °C), and by far more with bulky ligands, so it's shifted to match a like calculated state where there is one. For a bulky precursor that is bonded or reacting on an insulator's layer, that shift instead comes from fits of ours to how tightly its structure is held, made on about 4,000 calculated states. With each face left out in turn, they miss those states' thermal part by 5% on average (about threefold in a rate at 250 °C). They're less sure in the most crowded states, and at a top that is no saddle. On a conductor's layer the same fits are used, and are less sure, since they were made on insulators. They're corrected there by half of their mean miss on the clean face, for that precursor or else for others. Every site is taken to cover 0.2 nm², to match the calculated one, to ignore its neighbours and to trap each molecule that strikes it while it's empty. Desorption follows from that by detailed balance. “At once” marks a constant over kT/h, about 10¹³ s⁻¹, where this theory fails and no spread is given. A reaction's rate is how fast an unreacted site is converted for good, if that were its only reaction. A product can fall back until its by-product leaves, or until a further step uses it up, which is assumed to take a second. Only the time that a site spends unreacted is counted, so a rate can exceed that step's. A layer's group that leaves as a molecule counts as lost only once it's in the gas. An H atom that splits off an arriving molecule on a metal is assumed not to return. The rate includes the wait for a molecule, so it can't exceed the collisions, and methods that all reach that limit may still differ on the barrier. Tunnelling, other conformers and a weakly bound molecule's free gliding are left out, so the spread isn't the whole error. These are single steps on an ideal face, and not rates of growth.", "celsius": [150, 250, 350], "pressures_Pa": {"precursor": 10, "inhibitor": 100, "co-reactant": 100}}, "surfaces": {"Ru(0001)": {"is": "bare Ru(0001)", "work_function_eV": {"r²SCAN+rVV10": 5.14}}, "SiO₂": {"is": "amorphous SiO₂ with 4.1 OH per nm²", "note": "This is one patch of 1.5 nm² of one glass, whose sites differ from each other and from other patches'. It has strained small rings, and hollows about 5 Å deep.", "slab's_band_edges_from_the_vacuum_eV": {"r²SCAN+rVV10": {"highest_filled": -8.15, "lowest_empty": -1.93}, "HSE06-D3(BJ)": {"highest_filled": -9.09, "lowest_empty": -1.75}}}}, "precursor_on_the_clean_surfaces": {"Ru(0001)": {"cell": "1.57 nm², 100 atoms before the gas, 3×3 k-points and 540 eV", "doubts": ["Some of these results are doubtful; see the notes after them."], "whole_molecule": {"held_by": "3 bonds between its Ru and the face's Ru, 5 bonds between its O and the face's Ru and 4 bonds between its C and the face's Ru", "shortest_distances_Å": {"its Ru to the face's Ru": 2.56, "its O to the face's Ru": 2.08, "its C to the face's Ru": 2.2}, "its_most_stretched_bond": "Ru–O, by 118%", "bader_charge_of_the_bound_molecule_e": -1.38, "binding_energy_eV": {"r²SCAN+rVV10": -4.89, "rev-vdW-DF2": -4.02, "optB88-vdW": -3.92, "spread": "0.97 eV (20%)"}, "vibrations": "calculated", "desorption": {"log10_prefactor_per_second_at_250_C": 22.9, "log10_rate_constant_per_second": {"r²SCAN+rVV10": [-36.3, -24.9, -17.3], "rev-vdW-DF2": [-26.0, -16.6, -10.3], "optB88-vdW": [-24.7, -15.5, -9.4], "spread": [11.6, 9.4, 7.9]}}}, "fastest_reaction_by_r²SCAN+rVV10_at_250_C": {"equation": "Ru(acac)₃ → C₁₅H₂₀O₆Ru* + H*, by C–H scission", "doubts": ["Some of these results are doubtful; see the notes after them."], "sort": "scission of one of its C–H bonds", "lengths_at_its_top_Å": {"C–H, parting": 1.4}, "bader_charge_of_the_gas's_atoms_at_its_end_e": -1.54, "vibrations": "calculated", "log10_prefactor_per_second_at_250_C": 12.4, "notes_on_the_results": {"doubts": ["By r²SCAN+rVV10 at 250 °C its H could return within a second, so its rate holds only if that H is carried off.", "Its reaction energy is that of a lower form of the product, to which no way was calculated."]}}, "other_reactions": [{"equation": "Ru(acac)₃ → Ru(acac)₂* + acac*", "doubts": ["Some of these results are doubtful; see the notes after them."], "notes_on_the_results": {"doubts": ["At 250 °C its product mostly falls back.", "Its saddle is that of one stage of the reaction, and wasn't joined to the reactants and the product, so a higher one may lie on the way.", "On its path the molecule comes near its periodic image, so the values include that contact."]}}], "notes_on_the_results": {"doubts": ["The bound molecule comes within 2.9 Å of its periodic image, so its energy includes that contact.", "The bound molecule has a bond far longer than in the gas (Ru–O, by 118%), so it's only loosely called whole. Its binding, and the barriers that count from it, are those of a molecule that has already opened or partly come apart."]}}, "SiO₂": "It isn't given here."}, "inhibitor_on_the_clean_surfaces": {"Ru(0001)": {"cell": "1.01 nm², 64 atoms before the gas, 3×3 k-points and 510 eV", "whole_molecule": {"held_by": "1 bond between its N and the face's Ru", "shortest_distances_Å": {"its N to the face's Ru": 2.35}, "its_most_stretched_bond": "Si–N, by 5%", "bader_charge_of_the_bound_molecule_e": 0.03, "binding_energy_eV": {"r²SCAN+rVV10": -1.45, "rev-vdW-DF2": -1.1, "optB88-vdW": -1.15, "spread": "0.35 eV (24%)"}, "vibrations": "calculated", "desorption": {"log10_prefactor_per_second_at_250_C": 18.7, "log10_rate_constant_per_second": {"r²SCAN+rVV10": [1.7, 5.0, 7.2], "rev-vdW-DF2": [5.9, 8.4, 10.0], "optB88-vdW": [5.3, 7.9, 9.6], "spread": [4.2, 3.4, 2.8]}}}, "fastest_reaction_by_r²SCAN+rVV10_at_250_C": {"equation": "SiMe₃(NMe₂) → C₅H₁₄NSi* + H*, by C–H scission", "doubts": ["Some of these results are doubtful; see the notes after them."], "sort": "scission of one of its C–H bonds", "lengths_at_its_top_Å": {"C–H, parting": 1.45}, "bader_charge_of_the_gas's_atoms_at_its_end_e": -0.6, "reaction_energy_eV": {"r²SCAN+rVV10": -2.25, "rev-vdW-DF2": -1.81, "optB88-vdW": -1.68, "spread": "0.57 eV (25%)"}, "vibrations": "calculated", "log10_prefactor_per_second_at_250_C": 12.0, "notes_on_the_results": {"doubts": ["Its reaction energy is that of a lower form of the product, to which no way was calculated."]}}, "other_reactions": [{"equation": "SiMe₃(NMe₂) → SiMe₃* + NMe₂*", "doubts": ["Some of these results are doubtful; see the notes after them."], "r²SCAN+rVV10": {"reaction_energy_eV": -2.14}, "notes_on_the_results": {"doubts": ["No path was found.", "On its path the molecule comes near its periodic image, so the values include that contact.", "Its reaction energy is that of a lower form of the product, to which no way was calculated."]}}]}, "SiO₂": {"cell": "1.45 nm², 101 atoms before the gas, 1×1 k-points and 540 eV", "whole_molecule": {"held_by": "1 hydrogen bond between its N and the face's H", "shortest_distances_Å": {"its N to the face's H": 1.61}, "its_most_stretched_bond": "Si–N, by 3%", "bader_charge_of_the_bound_molecule_e": 0.12, "binding_energy_eV": {"r²SCAN+rVV10": -1.08, "rev-vdW-DF2": -1.06, "optB88-vdW": -1.3, "HSE06-D3(BJ)": -1.18, "ωB97M-V": -1.06, "spread": "0.24 eV (22%)"}, "vibrations": "calculated", "desorption": {"log10_prefactor_per_second_at_250_C": 18.4, "log10_rate_constant_per_second": {"r²SCAN+rVV10": [6.5, 8.8, 10.3], "rev-vdW-DF2": [6.8, 9.0, 10.5], "optB88-vdW": [4.0, 6.7, 8.6], "HSE06-D3(BJ)": [5.4, 7.9, 9.6], "ωB97M-V": [6.9, 9.1, 10.6], "spread": [2.9, 2.4, 2.0]}}}, "fastest_reaction_by_r²SCAN+rVV10_at_250_C": {"equation": "O–H* + SiMe₃(NMe₂) → O–SiMe₃* + HNMe₂", "doubts": ["Some of these results are doubtful; see the notes after them."], "sort": "exchange of its NMe₂ with the face's O–H", "lengths_at_its_top_Å": {"O–H, parting": 2.16, "H–N, forming": 1.02, "Si–O, forming": 1.93}, "reaction_energy_with_the_by_product_in_the_gas_eV": {"r²SCAN+rVV10": -0.99, "rev-vdW-DF2": -0.92, "optB88-vdW": -1.02, "HSE06-D3(BJ)": -1.01, "ωB97M-V": -1.0, "spread": "0.10 eV (10%)"}, "desorption_barrier_of_the_by_product_eV": {"r²SCAN+rVV10": 0.51, "rev-vdW-DF2": 0.47, "optB88-vdW": 0.66, "HSE06-D3(BJ)": 0.54, "ωB97M-V": 0.54, "spread": "0.19 eV (37%)"}, "vibrations": "calculated", "log10_prefactor_per_second_at_250_C": 12.1, "notes_on_the_results": {"doubts": ["An approximate top stands in for its transition state, so its rate is rough.", "Its top is a saddle that a separate search of ours found, and wasn't converged again here."]}}}}, "inhibitor_layers": {"Ru(0001)": {"form": "a layer of SiC₅H₁₄N from SiMe₃(NMe₂), held by C–Ru and N–Ru bonds (SiMe₃(NMe₂) → SiC₅H₁₄N* + ½ H₂)", "molecules_in_the_cell": 3, "molecules_per_nm2": 1.9, "height_Å": 5.4, "bonds_to_the_face": {"C–Ru": {"for_each_molecule": 3.0, "mean_Å": 2.33}, "N–Ru": {"for_each_molecule": 1.0, "mean_Å": 2.34}}, "share_of_the_face_hidden_from_above": 0.8, "widest_opening_from_above_Å": 1.8, "widest_opening_with_one_missing_Å": 7.6, "energy_of_adding_the_first_eV": {"r²SCAN+rVV10": -1.65, "rev-vdW-DF2": -1.35, "optB88-vdW": -1.29, "spread": "0.36 eV (22%)"}, "loss_by_heat": {"equation": "C₅H₁₄NSi* → CH₂* + C₄H₁₂NSi*", "doubts": ["Only the scission of one of each molecule's Si–C bonds was searched. Its other bonds may part far sooner.", "Some of these results are doubtful; see the notes after them."], "reaction_energy_eV": {"r²SCAN+rVV10": -0.73, "rev-vdW-DF2": -0.68, "optB88-vdW": -0.59, "spread": "0.14 eV (19%)"}, "vibrations": "calculated and estimated", "log10_rate_of_crossing_its_top_per_molecule_per_second": {"r²SCAN+rVV10": [10.1, 10.6, 11.0], "rev-vdW-DF2": [10.3, 10.8, 11.1], "optB88-vdW": [9.4, 10.1, 10.5], "spread": [0.9, 0.7, 0.6]}, "notes_on_the_results": {"doubts": ["By r²SCAN+rVV10 at 250 °C its product mostly falls back, so its rate of crossing is an upper limit on its decomposing by this path.", "Another proposed path, which might be lower, came to nothing in DFT.", "In C₅H₁₄NSi* → CH₂* + C₄H₁₂NSi* nothing was followed to the gas. Its products were reached by no joined path, and may still lie far above their lowest places. So the molecule may decompose nearly as fast as it crosses that top.", "Its reaction energy is that of a lower form of the product, to which no way was calculated."]}}, "loss_by_H₂": {"equation": "C₅H₁₄NSi* + H₂ → SiMe₃(NMe₂) + H*", "doubts": ["Some of these results are doubtful; see the notes after them."], "reaction_energy_with_the_by_product_in_the_gas_eV": {"r²SCAN+rVV10": 0.61, "rev-vdW-DF2": 0.45, "optB88-vdW": 0.54, "spread": "0.16 eV (26%)"}, "vibrations": "calculated", "log10_rate_per_molecule_per_second": {"r²SCAN+rVV10": [-1.6, 2.5, 4.5], "rev-vdW-DF2": [1.6, 3.6, 3.9], "optB88-vdW": [2.0, 3.4, 3.5], "spread": [3.6, 1.1, 1.0]}, "notes_on_the_results": {"doubts": ["Its path passes through a minimum at -1.14 eV in r²SCAN+rVV10, and its rate includes the wait there, with another state's vibrations standing in for that minimum's.", "This is of H₂'s binding. The face has rearranged under the bound molecule, in that 2 of its Ru–C and 1 of its Ru–H bonds parted. The binding includes that, and no barrier to it was searched for.", "This is of H₂'s binding. The bound molecule has a bond far longer than in the gas (H–H, by 31%), so it's only loosely called whole.", "The layer is crowded, in that its weakest molecule gains 0.4 eV less than a lone one in r²SCAN+rVV10. Any one molecule's loss can relieve that, so a fast loss may only thin the layer."]}}}, "SiO₂": {"form": "a layer of SiC₃H₉ from SiMe₃(NMe₂), held by Si–O bonds, in place of some of the face's H (SiMe₃(NMe₂) + H* → SiC₃H₉* + C₂H₇N)", "molecules_in_the_cell": 4, "molecules_per_nm2": 2.8, "height_Å": 3.1, "bonds_to_the_face": {"Si–O": {"for_each_molecule": 1.0, "mean_Å": 1.67}}, "share_of_the_face_hidden_from_above": 0.79, "widest_opening_from_above_Å": 3.2, "widest_opening_with_one_missing_Å": 5.1, "face's_protons_left_in_the_cell": {"O–H": 2}, "energy_of_adding_the_first_eV": {"r²SCAN+rVV10": -1.06, "rev-vdW-DF2": -0.97, "optB88-vdW": -1.11, "HSE06-D3(BJ)": -1.12, "ωB97M-V": -1.06, "spread": "0.15 eV (14%)"}, "loss_by_heat": {"equation": "C₃H₉OSi* + H* → C₃H₁₀OSi", "doubts": ["Some of these results are doubtful; see the notes after them."], "reaction_energy_with_the_by_product_in_the_gas_eV": {"r²SCAN+rVV10": 2.16, "rev-vdW-DF2": 1.95, "optB88-vdW": 2.21, "HSE06-D3(BJ)": 2.31, "ωB97M-V": 2.17, "spread": "0.36 eV (17%)"}, "vibrations": "calculated and estimated", "log10_rate_per_molecule_per_second": {"r²SCAN+rVV10": [-5.6, -1.4, 1.1], "rev-vdW-DF2": [-3.7, -0.4, 1.9], "optB88-vdW": [-6.0, -1.5, 1.2], "HSE06-D3(BJ)": [-7.2, -2.5, 0.2], "ωB97M-V": [-5.7, -1.7, 0.8], "spread": [3.5, 2.1, 1.7]}, "notes_on_the_results": {"doubts": ["Its top has no imaginary vibration among the atoms that were moved, so it's very flat, or needs more of the face to move.", "A path with a saddle 0.28 eV lower was passed over, for its poorer product or its other stages.", "The step C₃H₉OSi* + H* → C₃H₁₀OSi uses up a cell's 2 remaining acidic H, so by itself it can take at most 2 of its 4 molecules, and only thins the layer.", "The layer is crowded, in that its weakest molecule gains 0.4 eV less than a lone one in r²SCAN+rVV10. Any one molecule's loss can relieve that, so a fast loss may only thin the layer."]}}, "loss_by_H₂": {"equation": "C₃H₉Si* + H₂ → C₃H₁₀Si + H*", "doubts": ["Some of these results are doubtful; see the notes after them."], "reaction_energy_with_the_by_product_in_the_gas_eV": {"rev-vdW-DF2": 1.13, "optB88-vdW": 1.4, "HSE06-D3(BJ)": 1.21, "ωB97M-V": 1.29}, "vibrations": "calculated", "log10_rate_per_molecule_per_second": {"rev-vdW-DF2": [-24.9, -19.4, -15.7], "optB88-vdW": [-25.6, -20.0, -16.1], "HSE06-D3(BJ)": [-25.7, -16.2], "ωB97M-V": [-27.4, -21.4, -17.4]}, "notes_on_the_results": {"doubts": ["The layer is crowded, in that its weakest molecule gains 0.4 eV less than a lone one in r²SCAN+rVV10. Any one molecule's loss can relieve that, so a fast loss may only thin the layer."]}}}}, "precursor_on_a_full_layer": {"Ru(0001)": {"note": "These take the layer as given, though r²SCAN+rVV10 doesn't show it to stay at 150 or 250 or 350 °C.", "cell": "1.57 nm², with 163 atoms in the slab and its layer, 2×2 k-points and a cutoff of 540 eV", "whole_molecule": {"held_by": "no bond or hydrogen bond, going by distances", "shortest_distances_Å": {"its O to an inhibitor's H": 2.49}, "height_of_its_Ru_above_the_undisturbed_layer's_highest_heavy_atom_Å": 2.7, "bader_charge_of_the_bound_molecule_e": -0.22, "binding_energy_eV": {"r²SCAN+rVV10": -0.91, "rev-vdW-DF2": -0.84, "optB88-vdW": -1.21, "spread": "0.37 eV (41%)"}, "vibrations": "estimated", "desorption": {"log10_prefactor_per_second_at_250_C": 19.6, "log10_rate_constant_per_second": {"r²SCAN+rVV10": [10.1, 11.9, "at once"], "rev-vdW-DF2": [10.9, 12.6, "at once"], "optB88-vdW": [6.5, 9.0, 10.7], "spread": [4.4, 3.6, null]}}}, "fastest_reaction_by_r²SCAN+rVV10_at_250_C": {"equation": "Ru(acac)₃ → C₁₅H₂₀O₆Ru* + H*, by C–H scission", "doubts": ["Some of these results are doubtful; see the notes after them."], "sort": "scission of one of its C–H bonds", "lengths_at_its_top_Å": {"C–H, parting": 1.58}, "reaction_energy_eV": {"r²SCAN+rVV10": -0.9, "rev-vdW-DF2": -0.54, "optB88-vdW": -0.89, "spread": "0.36 eV (40%)"}, "vibrations": "estimated", "log10_prefactor_per_second_at_250_C": 10.1, "notes_on_the_results": {"doubts": ["By r²SCAN+rVV10 at 250 °C its H could return within a second, so its rate holds only if that H is carried off.", "Its saddle wasn't followed down to the reactants and the products.", "The search moved inhibitors by up to 2.8 Å across the face, and the energies include that. No barrier to those moves was calculated, so the layer may block more than this shows."]}}}, "SiO₂": {"note": "These take the layer as given, though r²SCAN+rVV10 doesn't show it to stay at 350 °C.", "cell": "1.45 nm², with 149 atoms in the slab and its layer, 1×1 k-points and a cutoff of 540 eV", "doubts": ["Some of these results are doubtful; see the notes after them."], "whole_molecule": {"held_by": "no bond or hydrogen bond, going by distances", "shortest_distances_Å": {"its O to an inhibitor's H": 2.3}, "height_of_its_Ru_above_the_undisturbed_layer's_highest_heavy_atom_Å": 2.6, "bader_charge_of_the_bound_molecule_e": 0.0, "binding_energy_eV": {"r²SCAN+rVV10": -0.86, "rev-vdW-DF2": -0.79, "optB88-vdW": -1.24, "HSE06-D3(BJ)": -0.96, "spread": "0.45 eV (52%)"}, "vibrations": "estimated", "desorption": {"log10_prefactor_per_second_at_250_C": 19.3, "log10_rate_constant_per_second": {"r²SCAN+rVV10": [10.4, 12.1, "at once"], "rev-vdW-DF2": [11.1, 12.7, "at once"], "optB88-vdW": [5.9, 8.5, 10.2], "HSE06-D3(BJ)": [9.1, 11.1, 12.4], "spread": [5.2, 4.2, null]}}}, "notes_on_the_results": {"doubts": ["The bound precursor comes within 2.8 Å of its periodic image, so its energy includes that contact."]}}}, "precursor_on_a_layer_with_one_molecule_missing": {"Ru(0001)": {"note": "These take the layer as given, though r²SCAN+rVV10 doesn't show it to stay at 150 or 250 or 350 °C.", "cell": "1.57 nm², with 142 atoms in the slab and its layer, 2×2 k-points and a cutoff of 540 eV", "not_searched": ["No further reaction was searched, since in the learned potential the precursor reacts freely with the face itself."], "whole_molecule": {"held_by": "bonding of its Ru to the face's Ru, bonding of its O to the face's Ru and bonding of its C to the face's Ru", "shortest_distances_Å": {"its Ru to the face's Ru": 2.6, "its O to the face's Ru": 1.98}, "height_of_its_Ru_above_the_undisturbed_layer's_highest_heavy_atom_Å": -2.4, "bader_charge_of_the_bound_molecule_e": -1.45, "binding_energy_eV": {"r²SCAN+rVV10": -1.37, "rev-vdW-DF2": -0.74, "optB88-vdW": -1.12, "spread": "0.63 eV (46%)"}, "vibrations": "estimated", "desorption": {"log10_prefactor_per_second_at_250_C": 25.2, "log10_rate_constant_per_second": {"r²SCAN+rVV10": [9.3, 12.4, "at once"], "rev-vdW-DF2": ["at once", "at once", "at once"], "optB88-vdW": [12.3, "at once", "at once"]}}}, "fastest_reaction_by_r²SCAN+rVV10_at_250_C": {"equation": "Ru(acac)₃ → Ru(acac)₂* + acac*", "sort": "scission of its Ru–acac bond", "lengths_at_its_top_Å": {"Ru–O, parting": 2.39}, "reaction_energy_eV": {"r²SCAN+rVV10": -2.16, "rev-vdW-DF2": -1.66, "optB88-vdW": -2.13, "spread": "0.50 eV (23%)"}, "vibrations": "estimated", "log10_prefactor_per_second_at_250_C": 13.2}}, "SiO₂": {"note": "These take the layer as given, though r²SCAN+rVV10 doesn't show it to stay at 350 °C.", "cell": "1.45 nm², with 137 atoms in the slab and its layer, 1×1 k-points and a cutoff of 540 eV", "doubts": ["Some of these results are doubtful; see the notes after them."], "whole_molecule": {"held_by": "no bond or hydrogen bond, going by distances", "shortest_distances_Å": {"its O to an inhibitor's H": 2.39}, "height_of_its_Ru_above_the_undisturbed_layer's_highest_heavy_atom_Å": 2.7, "bader_charge_of_the_bound_molecule_e": 0.0, "binding_energy_eV": {"r²SCAN+rVV10": -0.84, "rev-vdW-DF2": -0.78, "optB88-vdW": -1.18, "HSE06-D3(BJ)": -0.95, "spread": "0.40 eV (48%)"}, "vibrations": "estimated", "desorption": {"log10_prefactor_per_second_at_250_C": 19.3, "log10_rate_constant_per_second": {"r²SCAN+rVV10": [10.6, 12.3, "at once"], "rev-vdW-DF2": [11.3, 12.9, "at once"], "optB88-vdW": [6.5, 9.0, 10.6], "HSE06-D3(BJ)": [9.3, 11.2, 12.5], "spread": [4.8, 3.9, null]}}}, "other_reactions": [{"equation": "O–[C₃H₉Si]* + Ru(acac)₃ → O–Ru(acac)₂* + [C₃H₉Si]acac, where the inhibitor's group is in square brackets", "doubts": ["Its way in between the inhibitors wasn't followed all the way from the gas, and may have a higher point."], "r²SCAN+rVV10": {"reaction_energy_with_the_by_product_in_the_gas_eV": 1.85}}], "notes_on_the_results": {"doubts": ["The bound precursor comes within 2.8 Å of its periodic image, so its energy includes that contact.", "D3's coefficients for Ru switch near these structures, by a step of about 0.10 eV for each such atom, so HSE06-D3(BJ)'s values are less sure."]}}}, "comparison": {"about": "These are calculated steps on ideal slabs, and no forecast of whether or where a film grows, even where the methods agree. A rule that we built on such steps called 22 of 50 published cases of selective deposition rightly (44%), where always saying “no selectivity” gets 25. What follows comes from the same states as the rates above. The precursor's uptake is how often an empty site gains it for at least a second. Where the bound molecule stays that long, every collision is assumed to count, less any that a calculated saddle before that state turns back. Otherwise it's the collisions times the chance of its likeliest reaction that leaves its central atom there. It has a range where a product can fall back or carry that atom off, or where the whole molecule, if it ignored its neighbours, would fill most sites but leaves within a second, as the further step that uses that state up takes a second or no time. Where r²SCAN+rVV10 has a by-product leave within that second, its calculated exit is the further step, and gives no range. By our own criterion the inhibitor stays where a lone molecule takes the layer's form within 100 s at 100 Pa, and then can't return to the gas within a second. A form that loses an H to a metal, or an acidic one to a bare metallic nitride's N or a metal's adsorbed O (whose hop to the metal is assumed), stays instead unless it's over 0.2 eV uphill in free energy, with that H adsorbed or gone as H₂ at 0.1 Pa, and always where we lack the H's energy. The layer is then taken to be complete, unless heat removes one of its molecules, or takes one over the top of a scission on a metal (other than a β hydrogen's), within a second, which may only thin it, and the precursor then has no rate. Nor has it where a form that wouldn't last crosses such a top, or loses one of two fragments other than H, sooner than it returns to the gas. Otherwise, where no form stays the surface is taken to be clean, though a few molecules may still break there, and where only another form does, whose layer wasn't calculated, the precursor has no rate. A layer is full by our own cut-off on what a further molecule gains, and a missing molecule's site is as it was before the inhibitor came. Further bonds, cross-links and reactions of a molecule's leftover ligands are left out, and only a few sorts of loss were searched. A form that has given off a by-product is assumed not to return, though on a hydroxylated oxide it might, by taking a neighbouring OH's proton.", "the_inhibitor's_fate": {"Ru(0001)": {"note": "These leave out a possible way of decomposing, which wasn't searched.", "r²SCAN+rVV10": ["thins or decomposes", "thins or decomposes", "thins or decomposes"], "rev-vdW-DF2": ["thins or decomposes", "thins or decomposes", "thins or decomposes"], "optB88-vdW": ["thins or decomposes", "thins or decomposes", "thins or decomposes"]}, "SiO₂": {"r²SCAN+rVV10": ["stays", "stays", "is thinned by heat"], "rev-vdW-DF2": ["stays", "stays", "is thinned by heat"], "optB88-vdW": ["stays", "stays", "is thinned by heat"], "HSE06-D3(BJ)": ["stays", "stays", "is thinned by heat"], "ωB97M-V": ["stays", "stays", "is thinned by heat"]}}, "at_250_C": {"the inhibitor": "By r²SCAN+rVV10, on Ru(0001) the inhibitor thins or decomposes, and on SiO₂ it stays. On Ru(0001) heat breaks up a better-held molecule of the layer in very roughly 10^-11 s (C₅H₁₄NSi* → CH₂* + C₄H₁₂NSi*, -0.7 eV), though its fragments may rejoin. What that leaves can differ from the calculated gap. On Ru(0001) H₂ removes a better-held molecule of the layer in about 10^-3 s (C₅H₁₄NSi* + H₂ → SiMe₃(NMe₂) + H*, +0.6 eV), which may only thin it, as it's crowded. What that leaves can differ from the calculated gap. On SiO₂ the inhibitor's own barrier is rough, as its top is no saddle. On SiO₂ heat removes a better-held molecule of the layer in very roughly 10^1 s (C₃H₉OSi* + H* → C₃H₁₀OSi, +2.2 eV), but that uses up the acidic H, and so only thins it. What that leaves can differ from the calculated gap. On SiO₂ one more molecule would still lower the free energy, by about 0.5 eV. On SiO₂ our full layer is denser than most measured trimethylsilyl layers on silica, so a real one may block far less."}}}